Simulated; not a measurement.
{"formula": "Rb2NaCu2F7", "space_group": "I4/mmm", "property": "relaxed structure and formation energy", "method": {"name": "r²SCAN", "program": "dft", "known_error": "On oxides and halides in our tests, it missed measured formation enthalpies by 0.07 eV per atom and volumes by 1% on average. Its competing phases and elements may have used any of our builds. Put on one zero, their energies agreed within 0.13 meV per atom in nine of ten, but about one magnetic run in fifty ended in another state."}, "notes": ["A learned potential took the relaxation's first steps, and DFT finished it. No distortion of lower symmetry was looked for, except any that an order of spins or orbitals brings, so the crystal may be unstable against one.", "The hull is built from a list of measured and predicted phases of these elements, in the same method. Most of those were relaxed by a learned potential and then loosely by DFT, which in a few left the potential's cell as it was.", "In our tests the cohesive energies of 22 transition metals missed by 0.4 eV per atom on average, and a compound carries its elements' errors in proportion.", "The states at the Fermi level are averaged over about 0.1 eV.", "A label such as F1 counts that element's sites, in the structure's order.", "The formation energy is relative to bcc Rb, bcc Na, fcc Cu and F₂ molecules.", "Our list of phases has no other structure of this formula, so none was compared.", "Without a U, r²SCAN can turn an insulating oxide or halide with moments into a metal.", "r²SCAN can give a metal moments that are too large, or that the real one lacks, and can choose the wrong order."], "caution": "Some of these results are doubtful; see the notes after them.", "values": {"formation_energy_eV_per_atom": -2.402, "energy_above_hull_meV_per_atom": 73, "cohesive_energy_eV_per_atom": 3.78, "band_gap_eV": 0.0, "states_at_fermi_level_per_eV_per_atom": 0.15, "unenhanced_sommerfeld_coefficient_mJ_per_K2_per_mol_of_atoms": 0.36, "density_g_per_cm3": 4.3, "volume_Å3_per_atom": 14.62, "magnetic_order": "antiferromagnetic", "kind_of_order_is_decided_in_this_method": true, "net_moment_μB_per_formula_unit": 0.0, "dimensions_of_bonding": 3, "is_polar": false, "nearest_neighbours_Å": {"Cu–F": 1.9, "Na–F": 2.73, "Rb–F": 2.85}, "neighbours": {"Rb": "9 F (5 at 2.85 and 4 at 2.89 Å)", "Na": "12 F (8 at 2.73 and 4 at 2.89 Å) [NaF₁₂ cuboctahedron]", "Cu": "6 F (1 at 1.90, 1 at 1.94 and 4 at 2.05 Å) [CuF₆ octahedron]", "F1": "2 Cu at 1.90 Å (180° apart) and 4 Na at 2.89 Å", "F2": "1 Cu at 1.94 Å and 5 Rb (1 at 2.85 and 4 at 2.89 Å)", "F3": "2 Cu at 2.05 Å (175° apart), 2 Na at 2.73 Å and 2 Rb at 2.85 Å"}, "shortest_distances_of_other_pairs_Å": {"Rb–Cu": 3.45, "Na–Cu": 3.46, "Rb–Na": 3.78, "Cu–Cu": 3.8}, "lowest_mixture_of_other_formulas": [{"formula": "RbCuF3", "space_group": "I4/mcm", "share_of_atoms": 0.833, "formation_energy_eV_per_atom": -2.38, "structure_is_from": "the Materials Project"}, {"formula": "NaF", "space_group": "Fm-3m", "share_of_atoms": 0.167, "formation_energy_eV_per_atom": -2.951, "structure_is_from": "the Materials Project"}], "energy_above_that_mixture_meV_per_atom": 73}, "structure": {"cell": {"a": 4.093, "c": 20.943}, "sites": [["Rb", "4e", 0, 0, 0.1805], ["Na", "2a", 0, 0, 0], ["Cu", "4e", 0, 0, 0.4094], ["F", "2b", 0, 0, 0.5], ["F", "4e", 0, 0, 0.3167], ["F", "8g", 0, 0.5, 0.0861]], "relaxed_in": "r²SCAN", "before_relaxation": {"source": "a calculated one from the Alexandria database", "space_group": "I4/mmm", "cell": {"a": 4.1, "c": 21.669}, "sites": [["Rb", "4e", 0, 0, 0.1822], ["Na", "2a", 0, 0, 0], ["Cu", "4e", 0, 0, 0.4092], ["F", "2b", 0, 0, 0.5], ["F", "4e", 0, 0, 0.3152], ["F", "8g", 0, 0.5, 0.0867]]}}, "notes_on_the_results": {"notes": ["Through its 12 F, Na shares faces with 4 Na and 8 Cu, and corners with 4 Na. Through its 6 F, Cu shares faces with 4 Na, and corners with 5 Cu (Cu–F–Cu 175 to 180°). That count leaves out Rb.", "The Cu ions lie on a symmetry axis and, by a rough count from the net moment, may have their d level partly filled, and no run started from a Jahn–Teller distortion that alternates from ion to ion. So r²SCAN could have missed a gap that needs such a distortion, or an order of the orbitals or charges."]}, "run_times": {"relaxation_and_ground_state": ["The learned potential PET-MAD, first guess at the structure, which DFT may not use (12 atoms): 13 s on 4 vCPUs (AMD EPYC).", "r²SCAN single point, 7 runs: from 10 s (12 atoms, 144 k-points, light settings) to 34 s (24 atoms, 72 k-points, spin-polarised, light settings) on 4 vCPUs (Intel Xeon), summing to 2.5 min.", "r²SCAN single point, 6 runs (spin-polarised): from 5 s (24 atoms, 100 k-points, light settings) to 22 s (12 atoms, 576 k-points) on 16 vCPUs, summing to 70 s.", "r²SCAN relaxation, 3 runs (spin-polarised): from 7 s (12 atoms, 243 k-points, 6 steps) to 51 s (24 atoms, 135 k-points, 13 steps) on 16 vCPUs, summing to 72 s.", "r²SCAN single point with band energies (12 atoms, 576 k-points, bands at 119 k-points, spin-polarised): 28 s on 16 vCPUs (Intel Xeon).", "Together these used 56 vCPU-minutes."]}}